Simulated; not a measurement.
{"formula": "YCuZn3", "space_group": "Cmcm", "property": "Bader charges", "method": {"name": "r²SCAN, with Bader's analysis of the density", "program": "our DFT code", "known_error": "In our tests on over 100 crystals, our DFT code's and VASP's mean charges of an element differed by 0.01 e in the median, and by about 0.3 e at most, in perchlorates, where our DFT code's match a calculation with all the electrons."}, "notes": ["Sites are numbered by element in the order of the structure's list, and are given only where an element's atoms differ by 0.05 e or more.", "A Bader charge is not an oxidation state: in a salt it's usually smaller, and in an alloy it also counts how the atoms share the space.", "Our own script averages the atoms' charges, and gives any maximum of the density on a bond between two like atoms of a non-metal or metalloid to those atoms.", "Electrons between the atoms, as in an electride, count as an atom's unless the density has a maximum there."], "structure": {"cell": {"a": 5.656, "b": 10.731, "c": 5.657}, "sites": [["Y", "4c", 0, 0.2485, 0.25], ["Cu", "4c", 0, 0.6404, 0.25], ["Zn", "4c", 0, 0.8624, 0.25], ["Zn", "8e", 0.2604, 0, 0]], "relaxed_in": "r²SCAN", "starting_structure": "a calculated one from the Alexandria database"}, "values": {"mean_charges_e": {"Y": 1.73, "Cu": -0.77, "Zn": -0.32}, "charges_of_unlike_sites_e": {"Zn1": -0.55, "Zn2": -0.2}, "mean_basin_volumes_Å3": {"Y": 16.2, "Cu": 17.9, "Zn": 17.2}}, "ground_state": {"method": "r²SCAN", "program": "our DFT code", "energy_above_hull_meV_per_atom": 54, "magnetic_order": "none"}, "run_times": {"this_property": ["Our DFT code, r²SCAN single point with Bader charges (10 atoms, 560 k-points): 48 s on 4 vCPUs (AMD EPYC)."]}}